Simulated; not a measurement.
{"formula": "Sc2HfZn3", "space_group": "P4/mmm", "property": "magnetic moments under pressure", "method": {"name": "r²SCAN, from cells of slightly less and more volume with the shape and atoms relaxed, at 0 K", "program": "dft", "known_error": "In our tests of r²SCAN on three strongly magnetic metals, the net moment's fall with pressure was within 12% of the measured one in two of them, but three times too small in YFe₂, and in 29 crystals whose d ln m/d ln V was 1 or more, another meta-GGA found no magnetic order in half, and typically differed by a factor of two in the rest."}, "notes": ["The values leave out spin–orbit coupling."], "caution": "The crystal's structure or ground state is in some doubt; see the notes after the results.", "values": {"log_moment_slope_with_log_volume": 0.0, "hydrostatic_bulk_modulus_GPa": 94.1}, "structure": {"cell": {"a": 3.304, "c": 9.988}, "sites": [["Sc", "2g", 0, 0, 0.332], ["Hf", "1a", 0, 0, 0], ["Zn", "1d", 0.5, 0.5, 0.5], ["Zn", "2h", 0.5, 0.5, 0.1639]], "relaxed_in": "r²SCAN", "starting_structure": "a calculated one from the Alexandria database"}, "ground_state": {"method": "r²SCAN", "program": "dft", "energy_above_hull_meV_per_atom": 15, "magnetic_order": "ferromagnetic", "kind_of_order_is_decided_in_this_method": false}, "notes_on_the_results": {"notes": ["With 2% less and more volume (steps of 0.02 in ln V), and the shape and atoms relaxed, in the same magnetic order, the pressure changes by +1.96 and −1.80 GPa, which is a bulk modulus of 94.1 GPa. Each 1% of volume changes a by 0.33% and c by 0.33%.", "The integral of the spin density's size, which is 0.09 μB per atom, changes by +0.21% when squeezed and by +0.21% when stretched, so d ln m/d ln V is 0.00. The net moment changes by +0.005 and −0.003 μB per formula unit.", "The remaining notes are on the crystal's structure and ground state.", "The magnetic order is undecided, since the lowest states are too close to rank with confidence. DFT often gives a metal weak moments that the real one lacks, so this one's may not be real."]}, "run_times": {"this_property": ["r²SCAN relaxation in a fixed cell, 5 runs (6 atoms, 864 k-points, spin-polarised): from 12 s (1 step) to 39 s (3 steps) on 16 vCPUs (Intel Xeon), summing to 2.1 min."]}}